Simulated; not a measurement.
{"formula": "C9H10N3O9Sm", "space_group": "P-1", "property": "electric field gradients and quadrupole couplings", "method": {"name": "r²SCAN+rVV10", "program": "our DFT code", "known_error": "In our tests on 74 crystals, 83 quadrupole couplings of various elements lay typically 10% from the measured ones, and within 25% four times in five, though small ones can be far off."}, "notes": ["The gradients are for atoms at rest. Vzz is the tensor's principal value of largest size. A coupling is the size of eQVzz/h, for the isotope's tabulated quadrupole moment Q (Stone, IAEA, INDC(NDS)-0833, 2021). A site's number counts its element's sites in the structure's order.", "Our tests had no ²H, and no ¹⁴N in a molecule. Where water or a CH₃, NH₃ or NH₄ group turns, a measured coupling is an average, and can be far smaller.", "Any hyperfine field from the 4f moments of Sm is left out.", "The remaining notes are on the crystal's structure and ground state.", "Sm is calculated as trivalent, with its 4f electrons held in the core, so their moment and levels are left out. Its PAW file is pslibrary's, regenerated with an added f projector that was set by agreement with VASP.", "Sm's empty 4f level may really lie below the conduction band, and narrow the gap.", "The gap in r²SCAN+rVV10 is usually too narrow, unless a real 4f level lies inside it."], "caution": "Some of these results are doubtful; see the notes after them.", "structure": {"cell": {"a": 8.037, "b": 9.091, "c": 10.042, "alpha": 66.13, "beta": 73.1, "gamma": 81.78}, "sites": [["Sm", "2i", 0.1172, 0.4494, 0.1985], ["C", "2i", 0.0261, 0.5894, 0.4567], ["C", "2i", 0.0708, 0.7858, 0.8746], ["C", "2i", 0.185, 0.9197, 0.836], ["C", "2i", 0.2237, 0.9495, 0.9518], ["C", "2i", 0.2548, 1.01, 0.6848], ["C", "2i", 0.3329, 0.0701, 0.9201], ["C", "2i", 0.3704, 0.128, 0.6521], ["C", "2i", 0.4092, 0.1564, 0.7673], ["C", "2i", 0.4804, 0.4598, 0.9516], ["O", "2i", -0.0004, 0.7897, 0.7759], ["O", "2i", 0.0086, 0.3237, 0.4676], ["O", "2i", 0.0495, 0.6708, 0.0013], ["O", "2i", 0.0996, 0.6326, 0.3195], ["O", "2i", 0.1816, 0.9603, 0.3761], ["O", "2i", 0.1958, 0.4978, 0.7311], ["O", "2i", 0.3249, 0.431, 0.9728], ["O", "2i", 0.3401, 0.2389, 0.2814], ["O", "2i", 0.3923, 0.5701, 0.1417], ["N", "2i", 0.442, 0.6831, 0.4569], ["N", "2i", 0.4653, 0.2309, 0.5167], ["N", "2i", 0.4738, 0.7253, 0.3078], ["H", "2i", 0.09, 0.0301, 0.3344], ["H", "2i", 0.1279, 0.8566, 0.4378], ["H", "2i", 0.1637, 0.8761, 0.0682], ["H", "2i", 0.2243, 0.9867, 0.597], ["H", "2i", 0.254, 0.4598, 0.8127], ["H", "2i", 0.2779, 0.5609, 0.6376], ["H", "2i", 0.3037, 0.1271, 0.3226], ["H", "2i", 0.3585, 0.0954, 1.0087], ["H", "2i", 0.3987, 0.2449, 0.3527], ["H", "2i", 0.4152, 0.6688, 0.2639]], "relaxed_in": "r²SCAN+rVV10", "starting_structure": "a measured one from the Crystallography Open Database"}, "values": {"sites": {"Sm": {"Vzz_1e21_V_per_m2": null}, "C1": {"Vzz_1e21_V_per_m2": 3.75, "asymmetry": 0.25}, "C2": {"Vzz_1e21_V_per_m2": 3.87, "asymmetry": 0.48}, "C3": {"Vzz_1e21_V_per_m2": 1.94, "asymmetry": 0.54}, "C4": {"Vzz_1e21_V_per_m2": 3.29, "asymmetry": 0.22}, "C5": {"Vzz_1e21_V_per_m2": 3.31, "asymmetry": 0.21}, "C6": {"Vzz_1e21_V_per_m2": 2.24, "asymmetry": 0.54}, "C7": {"Vzz_1e21_V_per_m2": -2.07, "asymmetry": 0.41}, "C8": {"Vzz_1e21_V_per_m2": -2.74, "asymmetry": 0.3}, "C9": {"Vzz_1e21_V_per_m2": 3.82, "asymmetry": 0.27}, "O1": {"Vzz_1e21_V_per_m2": -11.6, "asymmetry": 0.78, "isotope": "17O", "quadrupole_coupling_size_MHz": 7.16, "highest_NQR_line_MHz": 1.96}, "O2": {"Vzz_1e21_V_per_m2": -11.7, "asymmetry": 0.6, "isotope": "17O", "quadrupole_coupling_size_MHz": 7.22, "highest_NQR_line_MHz": 2.04}, "O3": {"Vzz_1e21_V_per_m2": -12.1, "asymmetry": 0.74, "isotope": "17O", "quadrupole_coupling_size_MHz": 7.49, "highest_NQR_line_MHz": 2.07}, "O4": {"Vzz_1e21_V_per_m2": -12.4, "asymmetry": 0.42, "isotope": "17O", "quadrupole_coupling_size_MHz": 7.67, "highest_NQR_line_MHz": 2.23}, "O5": {"Vzz_1e21_V_per_m2": -14.3, "asymmetry": 0.72, "isotope": "17O", "quadrupole_coupling_size_MHz": 8.83, "highest_NQR_line_MHz": 2.45}, "O6": {"Vzz_1e21_V_per_m2": -13.7, "asymmetry": 0.77, "isotope": "17O", "quadrupole_coupling_size_MHz": 8.5, "highest_NQR_line_MHz": 2.33}, "O7": {"Vzz_1e21_V_per_m2": -11.7, "asymmetry": 0.6, "isotope": "17O", "quadrupole_coupling_size_MHz": 7.27, "highest_NQR_line_MHz": 2.05}, "O8": {"Vzz_1e21_V_per_m2": -12.9, "asymmetry": 0.77, "isotope": "17O", "quadrupole_coupling_size_MHz": 7.98, "highest_NQR_line_MHz": 2.19}, "O9": {"Vzz_1e21_V_per_m2": -11.7, "asymmetry": 0.56, "isotope": "17O", "quadrupole_coupling_size_MHz": 7.22, "highest_NQR_line_MHz": 2.05}, "N1": {"Vzz_1e21_V_per_m2": -8.73, "asymmetry": 0.65, "Vzz_axis": "at 48° to its shortest bond (to N)", "isotope": "14N", "quadrupole_coupling_size_MHz": 4.32, "highest_NQR_line_MHz": 3.94}, "N2": {"Vzz_1e21_V_per_m2": -8.18, "asymmetry": 0.41, "Vzz_axis": "at 66° to its shortest bond (to N)", "isotope": "14N", "quadrupole_coupling_size_MHz": 4.04, "highest_NQR_line_MHz": 3.44}, "N3": {"Vzz_1e21_V_per_m2": -5.7, "asymmetry": 0.99, "isotope": "14N", "quadrupole_coupling_size_MHz": 2.82, "highest_NQR_line_MHz": 2.81}, "H1": {"Vzz_1e21_V_per_m2": 3.64, "asymmetry": 0.15, "isotope": "2H", "quadrupole_coupling_size_MHz": 0.252, "highest_NQR_line_MHz": 0.198}, "H2": {"Vzz_1e21_V_per_m2": 3.78, "asymmetry": 0.12, "isotope": "2H", "quadrupole_coupling_size_MHz": 0.261, "highest_NQR_line_MHz": 0.204}, "H3": {"Vzz_1e21_V_per_m2": 2.77, "asymmetry": 0.05, "isotope": "2H", "quadrupole_coupling_size_MHz": 0.192, "highest_NQR_line_MHz": 0.146}, "H4": {"Vzz_1e21_V_per_m2": 2.73, "asymmetry": 0.05, "isotope": "2H", "quadrupole_coupling_size_MHz": 0.188, "highest_NQR_line_MHz": 0.144}, "H5": {"Vzz_1e21_V_per_m2": 3.48, "asymmetry": 0.13, "isotope": "2H", "quadrupole_coupling_size_MHz": 0.24, "highest_NQR_line_MHz": 0.188}, "H6": {"Vzz_1e21_V_per_m2": 3.5, "asymmetry": 0.14, "isotope": "2H", "quadrupole_coupling_size_MHz": 0.242, "highest_NQR_line_MHz": 0.19}, "H7": {"Vzz_1e21_V_per_m2": 3.36, "asymmetry": 0.15, "isotope": "2H", "quadrupole_coupling_size_MHz": 0.232, "highest_NQR_line_MHz": 0.183}, "H8": {"Vzz_1e21_V_per_m2": 2.87, "asymmetry": 0.07, "isotope": "2H", "quadrupole_coupling_size_MHz": 0.198, "highest_NQR_line_MHz": 0.152}, "H9": {"Vzz_1e21_V_per_m2": 3.19, "asymmetry": 0.14, "isotope": "2H", "quadrupole_coupling_size_MHz": 0.22, "highest_NQR_line_MHz": 0.173}, "H10": {"Vzz_1e21_V_per_m2": 2.85, "asymmetry": 0.18, "isotope": "2H", "quadrupole_coupling_size_MHz": 0.197, "highest_NQR_line_MHz": 0.157}}}, "ground_state": {"method": "r²SCAN+rVV10", "program": "our DFT code", "energy_above_hull_meV_per_atom": 159, "magnetic_order_without_4f_moments": "none"}, "notes_on_the_results": {"notes": ["In 10²¹ V/m², Vzz comes out as +8.92 (asymmetry 0.65) at Sm. That isn't given as a value, since the 4f electrons are frozen as a round shell, which leaves out their own gradient.", "By Löwdin's projections, N1's p orbital along the axis of Vzz holds 1.46 electrons, and the two across it 1.06 each on average; N2's p orbital along the axis of Vzz holds 1.51 electrons, and the two across it 1.12 each on average; N3's p orbital along the axis of Vzz holds 1.47 electrons, and the two across it 1.19 each on average. These counts move charge from anions to cations, so they compare only between sites with like neighbours, and to about 0.03 electron. In our tests such counts followed large changes of a gradient, but not always those of about 10%.", "Where the asymmetry is near 1, Vzz's sign and axis say little.", "The remaining notes are on the crystal's structure and ground state.", "Its volume ends 6% smaller than in the measured structure from which it began. The calculation leaves out thermal and zero-point expansion."]}, "run_times": {"this_property": ["Our DFT code, r²SCAN+rVV10 single point with electric field gradients (64 atoms, 60 k-points): 38 s on 16 vCPUs (AMD EPYC).", "Our DFT code, r²SCAN+rVV10 single point (64 atoms, 60 k-points): 57 s on 16 vCPUs (AMD EPYC).", "Together these used 25 vCPU-minutes."]}}